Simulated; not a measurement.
{"material": "amorphous Ga₂₈Sb₁₅Ge₁₄Te₄₃", "family": "selector and phase-change alloys", "design": {"base": "Te", "second": "Ga", "second_percent": 28, "third": "Sb", "third_percent": 15, "fourth": "Ge", "fourth_percent": 14}, "nominal_atomic_percent": {"Ga": 28.0, "Ge": 14.0, "Sb": 15.0, "Te": 43.0}, "method": "One cell of this glass, which learned potentials quenched from the melt and DFT then relaxed. One cell's values scatter about the glass's. The melts were cooled under a load, which was chosen to bring six trial glasses near their measured densities. So fast a quench leaves more disorder than a real glass has, and the composition may really crystallise or unmix. VASP then calculated the cells in r²SCAN+rVV10 at one k-point, without spin. A cell counts as relaxed if no force is over 0.15 eV/Å. A learned potential proposes how the ions follow a strain or a field, and directions in which it slides are pinned. That can leave one cell's modulus a fifth too high. The moduli are Voigt's averages, an upper bound. Neighbours are counted within 0.4 Å of the sum of their covalent radii but not across four-membered rings, and their means are over the atoms. The mean bond length averages each kind of bond's median. The formation energy is from the elements' crystals and molecules, whose runs had their own cutoff and k-meshes, with no correction. The electrons' responses are plain r²SCAN's. The spectrum is of independent electrons on a finer mesh, with the empty bands raised by HSE06's shift. Tauc's line is fitted where α is 100,000 to 400,000 per cm. The index is at 1550 nm, from that spectrum alone. The index leaves out the defects' absorption, below the Tauc gap or under 0.25 eV in r²SCAN. A nearly gapless cell's index can be a fifth from the others'.", "check_against_measurements": {"summary": "Against measurements on chalcogenide films and glasses, this method's mean error, and its root-mean-square error in a change, were: density 3% low and 4% (32 cases, and 1 with no value); Young's modulus 14% low and 20% (32 cases); index 7% high and 11% (18 cases); dielectric constant κ 4% high and 24% (8 cases, and 2 with no value); Tauc gap 22% low and 29% (27 cases). Over amorphous materials of all sorts, they were 1% high and 2% for 50 bond lengths, and 1% high and 13% for 53 coordination numbers. Between like materials the Tauc gap did no better than predicting no change. There were too few cases to judge dielectric constant κ. No formation energy or thermal conductivity was compared.", "properties": {"density": {"bar": "met", "least_change_taken_as_resolved": "10%"}, "Young's modulus": {"bar": "missed, with an error in a change of 20%, against a bar of 13% and 44% for predicting no change", "least_change_taken_as_resolved": "22%"}, "refractive index": {"bar": "missed, with an error in a change of 11%, against a bar of 3.5% and 22% for predicting no change", "least_change_taken_as_resolved": "13%"}, "mean bond length": {"bar": "missed, with an error in a change of 2.7% among films, against a bar of 2% and 22% for predicting no change", "least_change_taken_as_resolved": "4%"}, "mean coordination number": {"bar": "missed, with an error in a change of 13% (15% among films), against a bar of 10% and 69% for predicting no change", "least_change_taken_as_resolved": "17%"}}, "failed": {"Tauc gap, between like materials": "an error in a change of 29%, against a bar of 9% and 24% for predicting no change"}}, "atoms_in_the_cell": {"Ga": 29, "Ge": 14, "Sb": 15, "Te": 44}, "density_g_per_cm3": 5.452, "youngs_modulus_gpa": 29.636, "mean_coordination": 3.294, "mean_bond_length_angstrom": 2.683, "formation_energy_ev_per_atom": -0.143, "bulk_modulus_gpa": 21.402, "shear_modulus_gpa": 11.675, "failures": [], "structure_from_the_learned_potential": {"cubic_cell_side_angstrom": 14.681, "positions_angstrom": {"Ga": [[7.459, 4.557, 3.069], [2.996, 14.075, 13.92], [5.675, 1.305, 11.94], [6.761, 13.57, 0.607], [14.469, 6.19, 13.554], [14.142, 10.824, 5.991], [6.586, 12.54, 4.443], [9.158, 10.513, 0.452], [10.45, 10.592, 4.874], [11.03, 7.827, 1.747], [2.694, 7.013, 11.373], [2.329, 2.272, 3.512], [12.282, 3.9, 11.749], [14.634, 1.276, 6.854], [13.822, 1.74, 2.84], [8.679, 3.101, 7.707], [2.943, 10.599, 4.425], [1.81, 7.942, 7.825], [10.781, 2.492, 4.635], [6.655, 0.518, 7.291], [5.636, 7.468, 9.086], [14.647, 0.797, 11.838], [11.571, 1.436, 9.387], [5.082, 10.513, 11.297], [7.651, 9.699, 7.766], [8.674, 3.327, 11.732], [12.2, 9.497, 13.271], [8.263, 8.963, 11.478], [1.196, 2.669, 10.897]], "Ge": [[7.256, 11.108, 12.143], [2.124, 5.98, 4.092], [6.695, 3.509, 14.555], [14.262, 11.888, 13.891], [13.877, 8.451, 5.155], [6.798, 7.006, 11.196], [12.06, 3.608, 8.334], [1.101, 8.866, 11.415], [2.676, 9.34, 0.682], [1.488, 10.364, 13.352], [7.384, 0.098, 13.216], [5.245, 3.948, 5.282], [12.904, 9.172, 0.917], [12.036, 8.078, 8.458]], "Sb": [[7.939, 5.785, 0.738], [14.256, 6.415, 3.327], [10.038, 5.356, 8.128], [0.59, 13.888, 9.744], [6.474, 2.116, 3.757], [13.401, 11.645, 1.719], [1.493, 10.212, 9.15], [12.105, 11.962, 12.321], [10.587, 5.189, 1.74], [8.71, 13.222, 11.501], [2.038, 1.422, 8.555], [4.398, 2.198, 1.822], [5.868, 6.4, 4.335], [0.425, 7.764, 0.927], [7.05, 13.176, 9.049]], "Te": [[10.679, 12.615, 0.032], [5.383, 10.403, 3.594], [13.403, 7.769, 11.642], [12.04, 1.252, 11.971], [1.589, 11.256, 2.228], [8.466, 11.707, 6.236], [3.005, 12.123, 12.065], [1.804, 11.98, 6.281], [2.557, 3.861, 5.706], [8.233, 13.728, 2.737], [13.077, 3.282, 5.938], [0.372, 14.397, 14.267], [0.687, 0.278, 4.373], [0.675, 3.446, 1.779], [9.39, 0.99, 6.26], [8.972, 2.039, 14.036], [3.054, 8.076, 5.484], [10.147, 5.395, 11.085], [12.312, 12.357, 4.912], [13.391, 10.49, 8.591], [5.076, 10.106, 8.644], [4.912, 14.116, 5.684], [13.997, 4.523, 9.849], [11.373, 1.25, 2.444], [1.897, 4.888, 12.669], [6.011, 3.181, 7.746], [11.258, 8.233, 5.771], [4.794, 14.511, 9.979], [3.339, 6.092, 8.977], [9.166, 9.385, 2.843], [6.16, 3.983, 11.783], [4.276, 13.944, 1.543], [3.929, 5.641, 2.224], [4.793, 8.116, 12.578], [6.594, 10.953, 0.004], [12.899, 14.24, 8.114], [9.708, 4.9, 4.625], [9.824, 8.404, 13.649], [14.295, 6.72, 7.123], [7.29, 7.196, 6.998], [12.675, 4.451, 14.233], [3.327, 1.741, 12.942], [9.693, 9.844, 9.444], [8.931, 1.546, 9.853]]}}, "structure_relaxed_by_dft": {"cubic_cell_side_angstrom": 14.723, "positions_angstrom": {"Ga": [[7.477, 4.773, 3.032], [2.967, 14.051, 14.031], [5.666, 1.195, 12.066], [6.801, 13.589, 0.626], [14.49, 6.134, 13.607], [14.148, 10.878, 6.037], [6.587, 12.677, 4.452], [9.165, 10.602, 0.486], [10.412, 10.62, 4.879], [10.95, 7.783, 1.659], [2.713, 7.043, 11.431], [2.384, 2.266, 3.587], [12.294, 3.809, 11.768], [14.69, 1.355, 6.829], [13.866, 1.847, 2.98], [8.706, 3.182, 7.767], [2.919, 10.692, 4.487], [1.793, 7.939, 7.874], [10.781, 2.545, 4.617], [6.693, 0.597, 7.222], [5.697, 7.475, 9.097], [0.001, 0.807, 11.872], [11.601, 1.415, 9.347], [5.084, 10.522, 11.343], [7.665, 9.734, 7.761], [8.669, 3.281, 11.816], [12.244, 9.456, 13.34], [8.249, 8.95, 11.442], [1.199, 2.729, 10.945]], "Ge": [[7.278, 11.094, 12.174], [2.187, 6.068, 4.093], [6.738, 3.382, 14.686], [14.294, 11.859, 13.952], [13.948, 8.488, 5.167], [6.868, 6.918, 11.19], [12.105, 3.607, 8.323], [1.076, 8.874, 11.441], [2.684, 9.243, 0.666], [1.47, 10.332, 13.411], [7.441, 14.705, 13.235], [5.351, 4.076, 5.265], [12.913, 9.137, 0.973], [12.047, 8.071, 8.459]], "Sb": [[7.917, 5.773, 0.543], [14.334, 6.387, 3.358], [10.105, 5.41, 8.227], [0.73, 14.02, 9.713], [6.579, 2.269, 3.664], [13.482, 11.611, 1.772], [1.469, 10.228, 9.182], [12.122, 11.929, 12.393], [10.493, 5.118, 1.607], [8.676, 13.21, 11.399], [2.077, 1.592, 8.541], [4.415, 2.276, 1.793], [5.898, 6.573, 4.3], [0.403, 7.713, 0.939], [6.919, 13.271, 9.006]], "Te": [[10.731, 12.67, 0.068], [5.382, 10.504, 3.704], [13.439, 7.736, 11.698], [12.075, 1.141, 11.942], [1.644, 11.194, 2.215], [8.462, 11.797, 6.265], [3.013, 12.11, 12.167], [1.763, 12.089, 6.327], [2.64, 3.979, 5.721], [8.312, 13.726, 2.743], [13.107, 3.322, 5.879], [0.33, 14.392, 14.316], [0.689, 0.276, 4.397], [0.7, 3.541, 1.886], [9.453, 1.064, 6.318], [9.03, 1.962, 14.096], [3.063, 8.146, 5.538], [10.163, 5.351, 11.201], [12.296, 12.372, 4.917], [13.409, 10.506, 8.653], [5.105, 10.134, 8.679], [4.903, 14.33, 5.6], [14.007, 4.529, 9.898], [11.451, 1.269, 2.462], [1.943, 4.909, 12.769], [6.048, 3.251, 7.779], [11.311, 8.29, 5.786], [4.704, 14.586, 10.033], [3.343, 6.119, 9.033], [9.129, 9.367, 2.848], [6.126, 3.817, 11.931], [4.311, 14.034, 1.578], [3.943, 5.714, 2.188], [4.88, 8.089, 12.583], [6.588, 10.986, 14.703], [13.077, 14.278, 8.125], [9.776, 4.986, 4.568], [9.81, 8.486, 13.704], [14.328, 6.737, 7.153], [7.361, 7.21, 6.974], [12.739, 4.336, 14.26], [3.302, 1.65, 13.034], [9.731, 9.899, 9.429], [8.957, 1.562, 9.865]]}}, "run_times": ["melt and quench on a learned NEP in LAMMPS, and an anneal on PET-MAD-S 1.6, 6 runs (98 to 102 atoms): 651 to 689 s each on 4 vCPUs (Intel Xeon).", "r²SCAN+rVV10 relaxation in VASP, 6 runs (98 to 102 atoms): 517 to 760 s each on 16 vCPUs (AMD EPYC, Intel Xeon).", "r²SCAN response to a field in VASP, 4 runs (98 to 102 atoms): 2,447 to 3,560 s each on 16 vCPUs (AMD EPYC).", "r²SCAN+rVV10 force constants in VASP, 4 runs (98 to 102 atoms): 532 to 1,049 s each on 16 vCPUs (AMD EPYC).", "r²SCAN+rVV10 elastic constants in VASP, 6 runs (98 to 102 atoms): 790 to 1,578 s each on 16 vCPUs (AMD EPYC).", "HSE06 levels in VASP, 4 runs (98 to 102 atoms): 148 to 239 s each on 16 vCPUs (AMD EPYC, Intel Xeon).", "r²SCAN optical spectrum in VASP, 4 runs (98 to 102 atoms): 413 to 548 s each on 16 vCPUs (AMD EPYC)."]}